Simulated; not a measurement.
{"material": "C2/c Pd₅B₂(11-1) on I4/mmm WSi₂(001)", "family": "joints between two conductors", "design": {"substrate": "WSi2", "film": "Pd5B2", "fit": 1}, "method": "One abrupt interface between two stoichiometric slabs in vacuum, at 0 K, with the film strained to the substrate. Indices are on the axes of each space group's standard setting. Each crystal was relaxed beforehand in r²SCAN+rVV10 in VASP. The learned potential PET-MAD ranked its faces and endings, and with D3 chose the arrangement, and but for magnetic metals and some other magnets set the film's thinning and inner displacements and each slab's far face, which DFT holds as they are. r²SCAN+rVV10 in our DFT code (PAW, 480 eV, dipole correction) relaxed up to 6 Å on each side of the interface, and the same atoms of each slab alone, for up to three pairs of endings. The values are those of the pair with the highest work of separation less the cost of its two cuts, which is the potential's less what the bare slabs gain in DFT.", "check_against_measurements": {"summary": "The works were compared with published values for 30 pairs. The 6 pairs of solid elements, whose values rest on estimated surface energies, were 0.27 J/m² off (root mean square), but the 24 of a metal on a carbide, nitride or boride, mostly measured as liquid drops and then raised by 28% (the median by which the solid metals' calculated surface energies exceed their liquids' measured surface tensions), were 1.3 J/m² too high on average, and their differences hardly beat predicting none (1.15 against 1.26 J/m²). The work functions of 41 faces, nearly all of elements, were 0.31 eV off, and 0.11 eV too low on average. Works between other compounds, and the distance, are unchecked. About a fifth of the library was added after this comparison: most of its magnets, ordered alloys and semimetals, every crystal of over 24 atoms, and those with Pr, Nd or a noble gas.", "properties": {"work of separation": {"bar": "missed, with an error in a change of 1.18 J/m², against a bar of 0.45 and 1.44 for predicting no change", "least_change_taken_as_resolved": "1.45 J/m²"}, "contact potential": {"bar": "missed, with an error in a change of 0.41 eV, against a bar of 0.30 and 0.82 for predicting no change", "least_change_taken_as_resolved": "0.45 eV"}}}, "warnings": ["Nothing tests how far the two crystals would react in time, or whether this interface could be grown. Other faces, endings or oxygen contents can give very different values."], "substrate": {"formula": "WSi2", "space_group": "I4/mmm", "lattice_lengths_A": [3.204, 3.204, 7.795], "face": "(001)", "cells_in_the_ending": 1, "outer_planes_before_relaxing": "Si, W at 1.3 Å, Si at 2.6 Å", "on_the_relaxed_bare_face": "each element's outermost atom lies at a depth of 0.0 Å for Si and 1.2 Å for W", "bare_work_function_eV": 4.61}, "film": {"formula": "Pd5B2", "space_group": "C2/c", "lattice_lengths_A": [12.818, 4.963, 5.477], "face": "(11-1)", "cells_in_the_ending": 1, "outer_planes_before_relaxing": "Pd, Pd₂B at 0.5 Å, PdB at 0.9 Å, Pd₂ at 1.5 Å", "on_the_relaxed_bare_face": "each element's outermost atom lies at a depth of 0.0 Å for Pd and 0.7 Å for B", "note": "The lattice lengths are the unstrained crystal's, and the bare levels the strained film's.", "bare_work_function_eV": 4.84}, "fit": "2 cells of Pd₅B₂(11-1) on 9 of WSi₂(001), with [011] along [120], in 92.4 Å² and 193 atoms; the film is strained by −0.7% and −3.1% in the plane and +2.3% along its normal", "values": {"work_of_separation_J_per_m2": 3.57, "shortest_distance_across_A": 2.14, "contact_potential_eV": 0.23}, "standard_errors": {}, "definitions": {"work_of_separation_J_per_m2": "The energy to part the interface into two relaxed slabs, with the film still strained.", "shortest_distance_across_A": "The shortest distance between an atom of the substrate and one of the film.", "contact_potential_eV": "The film's work function less the substrate's, on the bare faces that join."}, "search": ["the learned potential PET-MAD, with D3's dispersion, relaxed 32 placings, and has a work of separation of 3.51 J/m² for this one", "WSi₂ ends, before relaxing and in one cell of its face, in Si, W at 1.3 Å, Si at 2.6 Å", "Pd₅B₂ ends, before relaxing and in one cell of its face, in Pd, Pd₂B at 0.5 Å, PdB at 0.9 Å, Pd₂ at 1.5 Å"], "other_endings": [], "bonding": "shortest distance across 2.14 Å (B–Si, the film's atom first); contacts within 1.17 times their covalent radii and 0.7 Å of both atoms' shortest: B–Si 2.2 per nm² at 2.14–2.19 Å, Pd–Si 20.6 per nm² at 2.26–2.76 Å", "structure": {"cell_A": [[3.204, 6.407, 0.0], [-12.814, 3.204, 0.0], [0.0, 0.0, 40.32]], "symbols": "Si W Si Si W Si Si W Si Si W Si Si W Si Si W Si Si W Si Si W Si Si W Si Si W Si Si W Si Si W Si Si W Si Si W Si Si W Si Si W Si Si W Si Si W Si Si W Si Si W Si Si W Si Si W Si Si W Si Si W Si Si W Si Si W Si Si W Si Pd Pd Pd B Pd B Pd Pd B Pd B Pd Pd Pd Pd Pd Pd B Pd B Pd Pd B Pd B Pd Pd Pd Pd Pd Pd B Pd B Pd Pd B Pd B Pd Pd Pd Pd Pd Pd B Pd B Pd Pd B Pd B Pd Pd Pd Pd Pd Pd B Pd B Pd Pd B Pd B Pd Pd Pd Pd Pd Pd B Pd B Pd Pd B Pd B Pd Pd Pd Pd Pd Pd B Pd B Pd Pd B Pd B Pd Pd Pd Pd Pd Pd B Pd B Pd Pd B Pd B Pd Pd Pd", "substrate_atoms": 81, "positions_from_the_learned_potential_A": [[-8.0, 4.8, 7.43], [-9.61, 3.2, 8.7], [-8.01, 4.8, 9.95], [-9.61, 3.2, 11.26], [-8.01, 4.81, 12.55], [-9.6, 3.21, 13.81], [-7.99, 4.87, 15.17], [-9.58, 3.23, 16.3], [-8.03, 4.7, 17.81], [-8.0, 8.01, 7.43], [-9.61, 6.41, 8.7], [-8.01, 8.01, 9.95], [-9.61, 6.41, 11.26], [-8.01, 8.01, 12.55], [-9.61, 6.42, 13.86], [-7.99, 7.99, 15.15], [-9.59, 6.44, 16.46], [-7.84, 8.19, 17.66], [-4.8, 4.8, 7.43], [-6.4, 3.2, 8.7], [-4.8, 4.8, 9.95], [-6.41, 3.2, 11.26], [-4.81, 4.81, 12.55], [-6.41, 3.21, 13.83], [-4.79, 4.83, 15.17], [-6.4, 3.22, 16.36], [-4.81, 4.6, 17.74], [-4.8, 8.01, 7.43], [-6.4, 6.41, 8.7], [-4.8, 8.01, 9.95], [-6.41, 6.41, 11.26], [-4.81, 8.01, 12.55], [-6.4, 6.41, 13.85], [-4.79, 7.97, 15.14], [-6.38, 6.41, 16.44], [-4.83, 8.27, 17.67], [-1.6, 4.8, 7.43], [-3.2, 3.2, 8.7], [-1.6, 4.8, 9.95], [-3.2, 3.2, 11.26], [-1.6, 4.81, 12.55], [-3.21, 3.21, 13.84], [-1.62, 4.8, 15.19], [-3.21, 3.17, 16.38], [-1.66, 4.65, 17.8], [-4.8, 1.6, 7.43], [-3.2, 6.41, 8.7], [-4.8, 1.6, 9.95], [-3.2, 6.41, 11.26], [-4.81, 1.6, 12.55], [-3.2, 6.4, 13.85], [-4.84, 1.58, 15.14], [-3.22, 6.4, 16.44], [-4.9, 1.68, 17.68], [-11.21, 4.8, 7.43], [-9.61, 9.61, 8.7], [-11.21, 4.8, 9.95], [-9.61, 9.61, 11.26], [-11.21, 4.81, 12.55], [-9.6, 9.6, 13.85], [-11.21, 4.83, 15.13], [-12.81, 3.21, 16.41], [-11.04, 4.73, 17.62], [1.61, 4.8, 7.43], [0.0, 3.2, 8.7], [1.61, 4.8, 9.95], [0.0, 3.2, 11.26], [1.6, 4.81, 12.55], [-0.0, 3.22, 13.84], [1.61, 4.81, 15.19], [-0.0, 3.18, 16.41], [1.39, 4.82, 17.76], [-1.6, 1.6, 7.43], [0.0, 6.41, 8.7], [-1.6, 1.6, 9.95], [0.0, 6.41, 11.26], [-1.6, 1.6, 12.55], [-0.01, 6.39, 13.85], [-1.6, 1.57, 15.1], [-0.05, 6.4, 16.42], [-1.63, 1.58, 17.51], [-0.23, 4.29, 32.89], [-5.49, 3.12, 32.63], [-2.95, 4.31, 32.41], [-1.56, 2.7, 32.24], [-3.25, 1.49, 32.46], [0.76, 5.95, 32.02], [-0.76, 0.82, 31.67], [-11.49, 5.71, 31.5], [-4.86, 1.86, 31.03], [-1.21, 6.07, 30.85], [-3.35, 5.39, 30.68], [-1.11, 3.36, 30.37], [1.21, 4.98, 30.24], [-4.04, 3.51, 29.99], [-2.61, 1.18, 29.4], [0.23, 1.31, 29.06], [-2.17, 7.74, 28.84], [-0.18, 5.71, 28.77], [-2.23, 4.96, 28.47], [-1.69, 2.78, 28.39], [0.14, 3.81, 27.87], [2.09, 5.68, 27.75], [-4.11, 5.08, 27.24], [-3.56, 2.92, 27.18], [-5.62, 2.17, 26.88], [-0.41, 6.58, 26.85], [-1.19, 1.76, 26.62], [-3.21, 6.71, 26.3], [-1.77, 4.39, 25.7], [1.01, 4.54, 25.37], [-4.57, 4.53, 25.15], [-2.56, 2.52, 25.11], [-4.63, 1.77, 24.82], [-0.88, 6.02, 24.76], [-2.27, 0.62, 24.25], [-0.33, 2.52, 24.1], [1.53, 3.55, 23.58], [-2.75, 6.15, 23.51], [-0.04, 0.63, 23.27], [-2.85, 3.41, 23.19], [-0.42, 4.99, 22.89], [2.38, 5.2, 22.53], [-4.21, 1.16, 21.92], [-1.47, 1.47, 21.72], [0.93, 2.95, 21.61], [-1.7, 5.66, 21.35], [-3.79, 4.91, 21.12], [-3.25, 2.85, 21.13], [-1.47, 3.83, 20.22], [0.6, 5.55, 20.23], [2.31, 6.62, 20.33], [-5.38, 2.98, 19.7], [0.95, 3.6, 19.65], [-2.04, 6.39, 19.34], [-3.04, 1.73, 19.28], [0.01, 1.72, 19.1], [-8.24, 2.69, 32.89], [-10.3, 7.92, 32.63], [-7.76, 9.12, 32.41], [-6.37, 7.5, 32.24], [-8.05, 6.3, 32.46], [-7.25, 4.34, 32.02], [-5.56, 5.63, 31.67], [-3.48, 7.32, 31.5], [-9.66, 6.66, 31.03], [-9.22, 4.46, 30.85], [-11.36, 3.79, 30.68], [-5.92, 8.17, 30.37], [-6.8, 3.38, 30.24], [-8.85, 8.31, 29.99], [-7.41, 5.99, 29.4], [-4.58, 6.12, 29.06], [-10.18, 6.14, 28.84], [-8.19, 4.11, 28.77], [-10.24, 3.36, 28.47], [-6.5, 7.59, 28.39], [-7.87, 2.2, 27.87], [-5.92, 4.08, 27.75], [-12.12, 3.48, 27.24], [-8.36, 7.73, 27.18], [-10.43, 6.98, 26.88], [-8.42, 4.97, 26.85], [-5.99, 6.57, 26.62], [-11.22, 5.11, 26.3], [-9.78, 2.79, 25.7], [-7.0, 2.93, 25.37], [-9.38, 9.33, 25.15], [-7.37, 7.32, 25.11], [-9.44, 6.58, 24.82], [-8.89, 4.42, 24.76], [-7.06, 5.41, 24.3], [-5.12, 7.3, 24.07], [-6.51, 1.9, 23.57], [-10.76, 4.55, 23.54], [-4.79, 5.37, 23.23], [-7.62, 8.2, 23.2], [-8.38, 3.39, 22.94], [-5.63, 3.51, 22.58], [-9.0, 6.06, 22.08], [-6.23, 6.11, 21.79], [-3.76, 7.68, 21.48], [-9.7, 4.18, 21.4], [-11.75, 3.43, 21.22], [-8.14, 7.66, 21.11], [-6.27, 8.58, 20.67], [-7.74, 4.11, 20.28], [-5.84, 5.0, 20.14], [-9.65, 8.26, 19.24], [-7.46, 2.14, 19.7], [-10.1, 5.47, 19.62], [-7.52, 6.57, 19.29], [-4.79, 6.47, 19.09]], "relaxed_positions_A": [[-8.0, 4.8, 7.43], [-9.61, 3.2, 8.7], [-8.01, 4.8, 9.95], [-9.61, 3.2, 11.26], [-8.01, 4.81, 12.55], [-9.6, 3.21, 13.81], [-7.98, 4.88, 15.18], [-9.57, 3.24, 16.32], [-8.06, 4.71, 17.84], [-8.0, 8.01, 7.43], [-9.61, 6.41, 8.7], [-8.01, 8.01, 9.95], [-9.61, 6.41, 11.26], [-8.01, 8.01, 12.55], [-9.62, 6.42, 13.85], [-7.98, 7.99, 15.17], [-9.59, 6.45, 16.48], [-7.81, 8.21, 17.67], [-4.8, 4.8, 7.43], [-6.4, 3.2, 8.7], [-4.8, 4.8, 9.95], [-6.41, 3.2, 11.26], [-4.81, 4.81, 12.55], [-6.41, 3.22, 13.83], [-4.8, 4.81, 15.17], [-6.41, 3.22, 16.4], [-4.82, 4.59, 17.74], [-4.8, 8.01, 7.43], [-6.4, 6.41, 8.7], [-4.8, 8.01, 9.95], [-6.41, 6.41, 11.26], [-4.81, 8.01, 12.55], [-6.4, 6.41, 13.84], [-4.79, 7.98, 15.15], [-6.36, 6.4, 16.47], [-4.85, 8.29, 17.68], [-1.6, 4.8, 7.43], [-3.2, 3.2, 8.7], [-1.6, 4.8, 9.95], [-3.2, 3.2, 11.26], [-1.6, 4.81, 12.55], [-3.21, 3.2, 13.83], [-1.63, 4.79, 15.19], [-3.23, 3.16, 16.42], [-1.67, 4.6, 17.82], [-4.8, 1.6, 7.43], [-3.2, 6.41, 8.7], [-4.8, 1.6, 9.95], [-3.2, 6.41, 11.26], [-4.81, 1.6, 12.55], [-3.2, 6.39, 13.84], [-4.86, 1.58, 15.16], [-3.23, 6.4, 16.47], [-4.92, 1.66, 17.69], [-11.21, 4.8, 7.43], [-9.61, 9.61, 8.7], [-11.21, 4.8, 9.95], [-9.61, 9.61, 11.26], [-11.21, 4.81, 12.55], [-9.6, 9.6, 13.84], [-11.21, 4.83, 15.14], [-12.8, 3.2, 16.42], [-11.01, 4.73, 17.62], [1.61, 4.8, 7.43], [0.0, 3.2, 8.7], [1.61, 4.8, 9.95], [0.0, 3.2, 11.26], [1.6, 4.81, 12.55], [-0.01, 3.21, 13.84], [1.6, 4.81, 15.2], [-0.01, 3.18, 16.42], [1.36, 4.78, 17.78], [-1.6, 1.6, 7.43], [0.0, 6.41, 8.7], [-1.6, 1.6, 9.95], [0.0, 6.41, 11.26], [-1.6, 1.6, 12.55], [-0.01, 6.39, 13.85], [-1.61, 1.56, 15.12], [-0.07, 6.39, 16.46], [-1.62, 1.53, 17.52], [-0.25, 4.29, 32.92], [-5.5, 3.11, 32.65], [-2.97, 4.31, 32.44], [-1.57, 2.7, 32.27], [-3.26, 1.49, 32.48], [0.75, 5.94, 32.05], [-0.77, 0.82, 31.7], [-11.5, 5.71, 31.53], [-4.87, 1.85, 31.05], [-1.22, 6.06, 30.87], [-3.36, 5.39, 30.71], [-1.12, 3.36, 30.39], [1.2, 4.98, 30.26], [-4.05, 3.5, 30.02], [-2.62, 1.18, 29.43], [0.21, 1.31, 29.09], [-2.18, 7.74, 28.87], [-0.19, 5.71, 28.8], [-2.24, 4.96, 28.5], [-1.7, 2.78, 28.42], [0.13, 3.8, 27.9], [2.08, 5.68, 27.77], [-4.12, 5.08, 27.27], [-3.57, 2.92, 27.21], [-5.63, 2.17, 26.91], [-0.42, 6.57, 26.87], [-1.2, 1.76, 26.65], [-3.22, 6.71, 26.32], [-1.78, 4.39, 25.73], [0.99, 4.53, 25.39], [-4.58, 4.53, 25.17], [-2.58, 2.52, 25.14], [-4.64, 1.77, 24.84], [-0.89, 6.02, 24.78], [-2.27, 0.62, 24.25], [-0.34, 2.53, 24.1], [1.51, 3.57, 23.58], [-2.75, 6.13, 23.53], [-0.04, 0.63, 23.28], [-2.85, 3.4, 23.22], [-0.4, 5.01, 22.9], [2.4, 5.2, 22.56], [-4.2, 1.18, 21.92], [-1.44, 1.48, 21.71], [0.98, 2.96, 21.59], [-1.72, 5.68, 21.38], [-3.79, 4.88, 21.14], [-3.18, 2.84, 21.17], [-1.44, 3.84, 20.23], [0.61, 5.6, 20.27], [2.34, 6.64, 20.28], [-5.41, 2.98, 19.69], [0.98, 3.65, 19.62], [-1.99, 6.37, 19.32], [-3.05, 1.8, 19.25], [0.03, 1.76, 19.09], [-8.25, 2.69, 32.92], [-10.31, 7.92, 32.65], [-7.77, 9.12, 32.44], [-6.38, 7.5, 32.27], [-8.07, 6.3, 32.48], [-7.26, 4.34, 32.05], [-5.58, 5.62, 31.7], [-3.49, 7.31, 31.53], [-9.67, 6.66, 31.05], [-9.23, 4.46, 30.87], [-11.37, 3.79, 30.71], [-5.93, 8.17, 30.39], [-6.81, 3.37, 30.26], [-8.86, 8.31, 30.02], [-7.42, 5.99, 29.43], [-4.59, 6.12, 29.09], [-10.19, 6.14, 28.87], [-8.2, 4.11, 28.8], [-10.25, 3.36, 28.5], [-6.51, 7.58, 28.42], [-7.88, 2.2, 27.9], [-5.93, 4.08, 27.77], [-12.13, 3.48, 27.27], [-8.37, 7.73, 27.21], [-10.44, 6.98, 26.91], [-8.43, 4.97, 26.87], [-6.0, 6.56, 26.65], [-11.23, 5.11, 26.32], [-9.79, 2.79, 25.73], [-7.01, 2.93, 25.39], [-9.39, 9.33, 25.17], [-7.38, 7.32, 25.14], [-9.45, 6.58, 24.84], [-8.9, 4.41, 24.78], [-7.08, 5.41, 24.31], [-5.12, 7.28, 24.1], [-6.53, 1.88, 23.59], [-10.78, 4.55, 23.55], [-4.8, 5.35, 23.24], [-7.61, 8.2, 23.22], [-8.4, 3.36, 22.97], [-5.66, 3.5, 22.61], [-8.97, 6.05, 22.1], [-6.2, 6.11, 21.79], [-3.75, 7.65, 21.49], [-9.7, 4.18, 21.42], [-11.75, 3.44, 21.21], [-8.16, 7.68, 21.11], [-6.25, 8.58, 20.7], [-7.73, 4.13, 20.31], [-5.83, 5.01, 20.1], [-9.64, 8.27, 19.2], [-7.44, 2.15, 19.72], [-10.05, 5.46, 19.61], [-7.49, 6.59, 19.28], [-4.76, 6.48, 19.05]], "largest_force_eV_per_A": 0.029}, "run_times": ["structure search with the learned potential PET-MAD and D3 (193 atoms): 401 s on 16 vCPUs (AMD EPYC).", "r²SCAN+rVV10 relaxation of a slab in our DFT code, 3 runs (81 to 193 atoms): 88 to 585 s each on 16 vCPUs (Intel Xeon).", "r²SCAN+rVV10 single point of a slab in our DFT code (193 atoms): 558 s on 60 vCPUs (AMD EPYC).", "r²SCAN+rVV10 single point of a slab in our DFT code, 2 runs (81 to 112 atoms): 137 to 340 s each on 16 vCPUs (Intel Xeon)."]}